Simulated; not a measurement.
{"formula": "SrYSi2", "space_group": "Amm2", "property": "Bader charges", "method": {"name": "r²SCAN, with Bader's analysis of the density", "program": "our DFT code", "known_error": "In our tests on over 100 crystals, our DFT code's and VASP's mean charges of an element differed by 0.01 e in the median, and by about 0.3 e at most, in perchlorates, where our DFT code's match a calculation with all the electrons."}, "notes": ["Sites are numbered by element in the order of the structure's list, and are given only where an element's atoms differ by 0.05 e or more.", "A Bader charge is not an oxidation state: in a salt it's usually smaller, and in an alloy it also counts how the atoms share the space.", "Our own script averages the atoms' charges, and gives any maximum of the density on a bond between two like atoms of a non-metal or metalloid to those atoms.", "Electrons between the atoms, as in an electride, count as an atom's unless the density has a maximum there."], "caution": "The crystal's structure or ground state is in some doubt; see the notes after the results.", "values": {"mean_charges_e": {"Sr": 1.24, "Y": 1.49, "Si": -1.37}, "charges_of_unlike_sites_e": {"Si1": -1.4, "Si2": -1.33}, "mean_basin_volumes_Å3": {"Sr": 19.3, "Y": 19.3, "Si": 29.7}}, "structure": {"cell": {"a": 3.908, "b": 4.477, "c": 11.213}, "sites": [["Sr", "2a", 0, 0, 0], ["Y", "2b", 0.5, 0, 0.2801], ["Si", "2a", 0, 0, 0.7209], ["Si", "2b", 0.5, 0, 0.5868]], "relaxed_in": "r²SCAN", "starting_structure": "a calculated one from the Open Quantum Materials Database"}, "ground_state": {"method": "r²SCAN", "program": "our DFT code", "energy_above_hull_meV_per_atom": 103, "magnetic_order": "antiferromagnetic"}, "notes_on_the_results": {"notes": ["The remaining notes are on the crystal's structure and ground state.", "Only some starts reach its moments, and DFT often gives such a metal moments that the real one lacks, so this one's may not be real."]}, "run_times": {"this_property": ["Our DFT code, r²SCAN single point with Bader charges, 2 runs (8 atoms, 1,080 k-points, spin-polarised): 58 s to 2.2 min each on 16 vCPUs (Intel Xeon)."]}}